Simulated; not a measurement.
{"formula": "Y6Ag5In", "space_group": "Cmmm", "property": "plasma frequency and Fermi velocity", "method": {"name": "r²SCAN", "program": "The DFT code and BoltzTraP2 26.3.1", "known_error": "In our tests on 28 metals, its plasma frequencies missed the measured ones by 13% in the median and were mostly too high, most of all in the magnets Fe and FeSn, at 1.7 and 2.6 times the measured."}, "notes": ["BoltzTraP2 interpolated the bands from 5850 irreducible k-points. The sums over the Fermi surface are at 300 K, without spin–orbit coupling. The plasma frequency is Drude's, unscreened. All electrons are taken to have one mean free path λ, which isn't calculated. Correlations that make electrons heavier are left out."], "values": {"plasma_frequency_eV": 3.27, "rms_fermi_velocity_1e5_m_per_s": 4.11, "resistivity_times_mean_free_path_1e-16_ohm_m2": 20.3, "lowest_plasma_frequency_eV": 3.0, "highest_plasma_frequency_eV": 3.41, "resistivity_times_mean_free_path_along_best_axis_1e-16_ohm_m2": 19.1, "resistivity_times_mean_free_path_along_worst_axis_1e-16_ohm_m2": 22.9}, "structure": {"cell": {"a": 5.135, "b": 15.446, "c": 7.37}, "sites": [["Y", "4k", 0, 0, 0.2418], ["Y", "8n", 0, 0.3306, 0.2466], ["Ag", "2b", 0.5, 0, 0], ["Ag", "4i", 0, 0.1666, 0], ["Ag", "4j", 0, 0.1621, 0.5], ["In", "2c", 0.5, 0, 0.5]], "relaxed_in": "r²SCAN", "starting_structure": "a calculated one from the Alexandria database"}, "ground_state": {"method": "r²SCAN", "program": "dft", "energy_above_hull_meV_per_atom": 4, "magnetic_order": "none"}, "notes_on_the_results": {"notes": ["The plasma frequency is 3.41 eV along b, 3.39 along a and 3.00 along c, with a root mean square of 3.27. On their own k-mesh, these sums have 0.59 states per eV and atom at the Fermi level.", "The resistivity times λ is 19.1 × 10⁻¹⁶ Ω m² along b, 19.3 along a and 22.9 along c, with a harmonic mean of 20.3."]}, "run_times": {"this_property": ["r²SCAN single point with band energies, 15 runs (12 atoms, 160 k-points): from 9 s (bands at 136 k-points) to 84 s (bands at 1,463 k-points) on 16 vCPUs, summing to 11 min.", "BoltzTraP2, band interpolation and Boltzmann transport, 5 runs (12 atoms, 8 bands): from 4 s (136 irreducible k-points) to 28 s (2,169 irreducible k-points) on 4 vCPUs (Intel Xeon), summing to 52 s.", "BoltzTraP2, band interpolation and Boltzmann transport (12 atoms, 8 bands, 5,850 irreducible k-points): 1.9 min on 32 vCPUs (AMD EPYC).", "Together these used 4.0 vCPU-hours."]}}